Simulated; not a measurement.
{"formula": "Na3US4", "space_group": "P2/c", "property": "magnetic ordering temperature, exchange couplings and magnons", "method": {"name": "r²SCAN fit to collinear orders' energies, with a classical Monte Carlo", "program": "The DFT code and UppASD 6.0.2", "known_error": "Our tests had too few crystals with such spins to give its error."}, "notes": ["The couplings are from the energies of collinear orders, with the relaxed crystal held. 17 runs were made, in cells of up to 32 atoms. The k-meshes have 16 to 36 points.", "The Curie–Weiss temperature is much rougher than an ordering temperature, and can have the wrong sign where couplings compete.", "With the same couplings, quantum spins S would have mean-field and Curie–Weiss temperatures (S + 1)/S times as large as these classical ones.", "The remaining notes are on the crystal's structure and ground state.", "A partly filled 5f shell has several states in r²SCAN, and a calculation can end in one that is up to 0.1 eV per atom above the lowest, with another gap and another ranking of the magnetic orders.", "The ground state's moments on uranium are the spins alone, without the orbital moments that spin–orbit coupling brings. The real moments on uranium, and their order, may be quite different, or they may vanish.", "r²SCAN puts the filled 5f levels of uranium too high and the empty ones too low, so the real gap may be much wider than r²SCAN's.", "With spin–orbit coupling a gap in r²SCAN is usually too narrow, so it needn't be nearer the real one than the gap without.", "r²SCAN can choose the wrong magnetic order, or give one to a crystal that really has none."], "caution": "Some of these results are doubtful; see the notes after them.", "values": {"neel_temperature_K": null}, "structure": {"cell": {"a": 6.974, "b": 8.058, "c": 6.914, "beta": 110.09}, "sites": [["Na", "2e", 0, 0.1101, 0.25], ["Na", "2e", 0, 0.6305, 0.25], ["Na", "2f", 0.5, 0.8805, 0.25], ["U", "2f", 0.5, 0.3642, 0.25], ["S", "4g", 0.2621, 0.1463, 0.0243], ["S", "4g", 0.2816, 0.3938, 0.4987]], "relaxed_in": "r²SCAN", "starting_structure": "a calculated one from the Alexandria database"}, "ground_state": {"method": "r²SCAN", "program": "dft", "energy_above_hull_meV_per_atom": 0, "magnetic_order": "antiferromagnetic"}, "notes_on_the_results": {"notes": ["Because of the f moments of U, none of the figures below is given as a value.", "They are fitted to E = −Σ J e·e over pairs of unit vectors, so a positive J favours parallel spins. There are 7 couplings, out to 8.1 Å, which take in those of longer bonds. Of the couplings, 5 are too small to tell from none, and taken as none. The fit misses the energies by 0.19 meV per spin, where those energies span 7.2 meV per spin. So large a misfit could hide weak couplings that matter, so the results are rough. The spins are U 1.0 μB, by the orders' net moments. Spin–orbit coupling is left out, and the functional describes the f moments of U badly, so what follows may be far from the truth.", "The chief couplings in meV, each with the first atom's number of such neighbours and how their spins lie: U–U −3.21 (2 at 4.09 Å, opposed), −0.26 (2 at 7.96 Å, opposed).", "All of one atom's couplings add up to: U +6.94 meV. In such a sum each counts as positive where it favours this order. In the model, parallel spins lie 6.9 meV per spin above this order, with the structure held.", "In the model this order is stable against every small turn, so no spiral, canting or other order lies lower.", "In a classical Monte Carlo (UppASD) it orders at 6.6 K, against 27 K in mean field. In one direction its order has next to no stiffness, since its layers or chains are hardly coupled or since couplings cancel, and a lone layer or chain of such spins never quite orders. So the Monte Carlo's figure is only an estimate: the temperature at which the order spreads across the finite sample that was simulated, or across one of its layers. Whether and where the real crystal orders would depend on its anisotropy and on quantum fluctuations, which are left out. The Curie–Weiss temperature is −27 K for these classical spins.", "Magnons, by UppASD's linear spin-wave theory without anisotropy: their band is 14 meV wide, and long waves travel at 7.6 km/s in the fastest direction. The long waves' speed in the slowest direction couldn't be settled."]}, "run_times": {"this_property": ["r²SCAN single point, 15 runs (32 atoms, spin-polarised): from 9 s to 42 s (both of those: 18 k-points) on 16 vCPUs, summing to 5.5 min.", "r²SCAN single point, 2 runs (16 atoms, 36 k-points, spin-polarised): 38 to 53 s each on 4 vCPUs (Intel Xeon).", "UppASD, classical Heisenberg Monte Carlo temperature scan with the model's ground state and spin waves (4 spins and 8 couplings per cell, supercells of some thousands of spins): 31 s on 16 vCPUs (AMD EPYC).", "Together these used 1.7 vCPU-hours."]}}